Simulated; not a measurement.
{"formula": "PbTaSe2", "space_group": "P-6m2", "property": "Bader charges", "method": {"name": "r²SCAN, with Bader's analysis of the density", "program": "our DFT code", "known_error": "In our tests on over 100 crystals, our DFT code's and VASP's mean charges of an element differed by 0.01 e in the median, and by about 0.3 e at most, in perchlorates, where our DFT code's match a calculation with all the electrons."}, "notes": ["A Bader charge is not an oxidation state: in a salt it's usually smaller, and in an alloy it also counts how the atoms share the space.", "Our own script averages the atoms' charges, and gives any maximum of the density on a bond between two like atoms of a non-metal or metalloid to those atoms.", "Electrons between the atoms, as in an electride, count as an atom's unless the density has a maximum there.", "The values leave out spin–orbit coupling."], "values": {"mean_charges_e": {"Pb": 0.32, "Ta": 1.53, "Se": -0.92}, "mean_basin_volumes_Å3": {"Pb": 32.0, "Ta": 14.3, "Se": 25.9}}, "structure": {"cell": {"a": 3.468, "c": 9.415}, "sites": [["Pb", "1a", 0, 0, 0], ["Ta", "1d", "1/3", "2/3", 0.5], ["Se", "2g", 0, 0, 0.325]], "relaxed_in": "r²SCAN", "starting_structure": "a measured one from the Crystallography Open Database"}, "ground_state": {"method": "r²SCAN", "program": "our DFT code", "energy_above_hull_meV_per_atom": 0, "magnetic_order": "none"}, "run_times": {"this_property": ["Our DFT code, r²SCAN single point with Bader charges (4 atoms, 2,527 k-points): 15 s on 4 vCPUs (AMD EPYC)."]}}